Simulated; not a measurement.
{"formula": "Cu2In2TeS3", "space_group": "C2", "property": "point defect", "of": {"defect": "S vacancy", "site": ["S", "4c", 0.2498, 0.7282, 0.7255]}, "method": {"name": "HSE06 supercell at one k-point, with the atoms held where r²SCAN left them after a search in PBEsol, and corrected for its size", "program": "VASP 6.6.1, with our DFT code for the band gap and the permittivities, and pydefect 0.10.1 for the correction", "known_error": "Seven anion vacancies' levels were 0.5 eV from measured ones on average."}, "notes": ["The remaining notes are on the crystal's structure and ground state.", "r²SCAN puts Cu's and Ag's filled d levels too high, so such a compound's gap is typically 0.6 to 1.1 eV too narrow, and can close."], "caution": "Some of these results are doubtful; see the notes after them.", "structure": {"cell": {"a": 12.778, "b": 5.715, "c": 5.678, "beta": 116.22}, "sites": [["Cu", "4c", 0.1382, 0, 0.415], ["In", "4c", 0.1297, 0.4597, 0.8648], ["Te", "2a", 0, 0.7695, 0], ["S", "2b", 0, 0.1974, 0.5], ["S", "4c", 0.2498, 0.7282, 0.7255]], "relaxed_in": "r²SCAN", "starting_structure": "a calculated one from the Open Quantum Materials Database"}, "values": {"host_band_gap_eV": 1.04, "stable_charges": [0], "transition_levels": []}, "ground_state": {"method": "r²SCAN", "program": "our DFT code", "energy_above_hull_meV_per_atom": 29, "magnetic_order": "none"}, "notes_on_the_results": {"notes": ["Charges from +2 to −2 were calculated, in a supercell of 48 atoms whose images lie 10.7 Å apart. There, at one mean-value k-point, away from Γ, VASP relaxed 13 defect structures with PBEsol, and then, with r²SCAN, the best at each charge that the defect held. A relaxation stops, often at its first step in the second functional, once it is predicted to gain under 4 meV more in the first or 8 meV in the second, and that gain is counted. One that runs out of steps may have up to 50 meV left. The size correction (after Kumagai and Oba) uses a static permittivity of 11.4 to 12.5 by axis, from our DFT code's perturbation theory with r²SCAN. That functional gives this crystal a direct gap of only 0.34 eV, so the permittivity is a rough one, from a coarse k-mesh that avoids the points of high symmetry. Of two sites it is on the one that is lowest at a charge of +2, by 0.07 eV in PBEsol. Its other charges were started only there, and on another site its levels may differ.", "VASP then ran HSE06 on two of the defect's structures and on the perfect cell, with the atoms held. Those are the states that were stable in r²SCAN or might become so, and the hybrid hasn't tested any other charge. The valence-band top is the perfect cell's highest level, moved by r²SCAN's step from its k-point to the true top, and the gap of 1.0 eV is HSE06's by our DFT code. These values leave out spin–orbit coupling, which narrows the ground state's gap by 0.02 eV.", "The defect is neutral at every Fermi level, with no level found in the gap. No positive state was found to be stable in the gap. No negative state was found to be stable in the gap.", "Counting from the valence-band top, the study from r²SCAN's energies, in the same gap, has no level in the gap.", "At a charge of 0, its 2 nearest Cu (at first 2.32 Å away) move about 0.7 Å outwards, and its 2 nearest In (at first 2.53 Å away) move about 0.4 Å inwards."]}, "run_times": {"this_property": ["Our DFT code, r²SCAN single point (8 atoms, 48 k-points): 7 s on 4 vCPUs (Intel Xeon 6975P-C).", "Our DFT code, HSE06 single point (8 atoms, 75 k-points): 71 s on 16 vCPUs (AMD EPYC).", "Our DFT code, r²SCAN single point with band energies (8 atoms, 5×5×5 k-mesh, bands at 4 k-points): 12 s on 4 vCPUs (AMD EPYC).", "Our DFT code, r²SCAN DFPT permittivity and Born charges with their ground state (8 atoms, 48 k-points): 5.6 min on 4 vCPUs (Intel Xeon 6975P-C).", "Our DFT code, r²SCAN DFPT Γ-point phonons with their ground state (8 atoms, 48 k-points): 58 min on 4 vCPUs (Intel Xeon 6975P-C).", "pydefect, finite-size charge corrections, 13 runs: 2 to 4 s each on 4 vCPUs, summing to 31 s.", "Its runs, timed or not, include those on the perfect crystal, and the semilocal search for the defect's structures."]}}